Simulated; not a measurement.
{"formula": "C19H12N2O2", "space_group": "C222_1", "property": "Bader charges", "method": {"name": "r²SCAN+rVV10, with Bader's analysis of the density", "program": "our DFT code", "known_error": "In our tests on over 100 crystals, our DFT code's and VASP's mean charges of an element differed by 0.01 e in the median, and by about 0.3 e at most, in perchlorates, where our DFT code's match a calculation with all the electrons."}, "notes": ["Sites are numbered by element in the order of the structure's list, and are given only where an element's atoms differ by 0.05 e or more.", "A Bader charge is not an oxidation state: in a salt it's usually smaller, and in an alloy it also counts how the atoms share the space.", "Our own script averages the atoms' charges, and gives any maximum of the density on a bond between two like atoms of a non-metal or metalloid to those atoms.", "The remaining notes are on the crystal's structure and ground state.", "In a crystal of molecules, the gap in r²SCAN+rVV10 was typically 35 to 45% narrower than by G₀W₀ in our tests."], "values": {"mean_charges_e": {"C": 0.21, "H": 0.08, "O": -1.2, "N": -1.27}, "charges_of_unlike_sites_e": {"C1": 0.33, "C2": -0.03, "C3": -0.01, "C4": -0.01, "C5": 1.42, "C6": 0.56, "C7": 0.0, "C8": -0.03, "C9": -0.03, "C10": -0.04, "H1": 0.11, "H2": 0.03, "H3": 0.11, "H4": 0.05, "H5": 0.06, "H6": 0.12}, "mean_basin_volumes_Å3": {"C": 10.0, "H": 6.6, "O": 15.8, "N": 13.4}}, "structure": {"cell": {"a": 3.772, "b": 22.708, "c": 15.586}, "sites": [["C", "4b", 0, 0.1672, 0.25], ["C", "8c", 0.0067, 0.3173, 0.35], ["C", "8c", 0.0451, 0.366, 0.2042], ["C", "8c", 0.0569, 0.3226, 0.0617], ["C", "8c", 0.1304, 0.2579, 0.325], ["C", "8c", 0.1323, 0.0751, 0.1844], ["C", "8c", 0.1387, 0.1361, 0.181], ["C", "8c", 0.1734, 0.4183, 0.1677], ["C", "8c", 0.1864, 0.3744, 0.0273], ["C", "8c", 0.2527, 0.0777, 0.581], ["H", "8c", 0.0109, 0.2849, 0.0208], ["H", "8c", 0.1441, 0.0371, 0.5555], ["H", "8c", 0.2258, 0.4559, 0.2086], ["H", "8c", 0.2433, 0.0495, 0.1318], ["H", "8c", 0.2435, 0.3767, 0.9592], ["H", "8c", 0.253, 0.1588, 0.1268], ["O", "8c", 0.1884, 0.2712, 0.8739], ["N", "4b", 0, 0.0443, 0.25], ["N", "4b", 0, 0.2306, 0.25]], "relaxed_in": "r²SCAN+rVV10", "starting_structure": "a measured one from the Crystallography Open Database"}, "ground_state": {"method": "r²SCAN+rVV10", "program": "our DFT code", "energy_above_hull_meV_per_atom": 230, "magnetic_order": "none"}, "run_times": {"this_property": ["Our DFT code, r²SCAN+rVV10 single point with Bader charges (70 atoms, 80 k-points): 67 s on 16 vCPUs (Intel Xeon)."]}}